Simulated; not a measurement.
{"material": "amorphous SiO₂/largely crystalline HfO₂ with an oxide layer of 75% Sn and 25% Sc", "family": "dipole layers between amorphous silica and largely crystalline hafnia", "design": {"dopant": "Sc", "codopant": "Sn", "share": 75}, "added_cations_1e14_per_cm2": {"Sc": 1.81, "Sn": 5.44}, "method": "Learned potentials made this structure. NEP89 quenched the two films, and PET-MAD relaxed them, and then, with every mass set to 25 u, melted the middle of the stack at 5000 K, held it at 3200 K for 4.5 ps, cooled it to 1400 K in 9 ps and then to 100 K, and relaxed it. r²SCAN at 500 eV (PAW, Γ point, dipole correction) then relaxed it for up to 12 steps, towards 0.12 eV/Å. Atoms tagged 0 stayed where the potentials put them, and those tagged 2 moved as one body. The undoped stacks' and crystalline oxides' values were calculated beforehand in the DFT code, with the same PAW files. A threshold shift is the vacuum step of a blank, which is the same stack with a layer of HfO₂, less this stack's.", "check_against_measurements": "This method missed its check: for six elements, differences between mean shifts were 0.32 V off, where 0.25 was allowed and predicting no change gives 0.44. That supports a large change's direction, and not its size. The other quantities are unchecked. Measured with Sc alone, in other stacks: −0.05 V for a whole film of its oxide, with fixed charge taken out (Adachi et al., ECS Transactions 11(4), 157, 2007). No measured shift was compared for Sn.", "limits": "There is no silicon channel, gate metal or fixed charge, and the layer was put at the interface by hand. The potentials have no explicit long-range electrostatics. PET-MAD's energies favour large dipoles more than r²SCAN's do, so it probably exaggerates differences between layers. The slab's free faces can set its gap. The melt's height is fixed by an assumed volume for each oxide, which the added thickness mostly repeats.", "note": "This is one small glass. Its step scatters from glass to glass by 0.6 to 1.2 V, depending on the layer, so only the mean of many is a prediction. A state's shares are as the DFT code divides it among the atoms, and another division would give other shares.", "zero_of_the_shifts": "The blank only adds HfO₂ to HfO₂, which should shift nothing, yet its vacuum step lies 0.26 ± 0.05 V from that of the stack with no layer, for an unknown cause. So the zero of these shifts is unsure by about that much, and those from the blank were mostly more negative than the measured ones. This layer's mean shift is negative from the blank and positive from the stack with no layer, so the calculation doesn't show which way it moves a threshold.", "threshold_shift_of_all_cells_V": {"mean": -0.063, "standard_error": 0.071, "cells": 120, "mean_from_the_stack_with_no_layer": 0.221}, "r2SCAN": {"vacuum_step_hafnia_less_silica_eV": -1.381, "slab_gap_eV": 3.118, "highest_filled_state_shares": {"O": 0.96, "Si": 0.0, "Hf": 0.01, "Sn": 0.02, "Sc": 0.01}, "lowest_empty_state_shares": {"O": 0.56, "Si": 0.02, "Hf": 0.11, "Sn": 0.32, "Sc": 0.0}, "threshold_shift_V": -0.477, "largest_force_left_eV_per_angstrom": 1.736, "dopants": {"Sc": {"effective_coordination_number": 5.11, "oxygen_bond_angstrom": 2.094, "share_of_its_oxygens_on_Si": 0.0, "share_of_its_oxygens_on_Hf": 0.75}, "Sn": {"effective_coordination_number": 5.08, "oxygen_bond_angstrom": 2.036, "share_of_its_oxygens_on_Si": 0.24, "share_of_its_oxygens_on_Hf": 0.64}}, "Si_O_Si_bridges": 45, "oxygens_on_one_Si": 6, "O_O_bonds": 0}, "structure_from_the_learned_potentials": {"cell_angstrom": [10.5, 10.5, 29.0], "elements": "O O Si O Si O O O O O Si Si O O O O O O O Si O O Si O O O O O Si O O O O Si O Si O Si O O Si O O O Si O O O Si O Si Si Si Si Si O O O O O O O O O Si Si Si Si O Si O Si Hf O O O Hf Hf O O O O O O Hf Hf O O O O O O O O O O O O O O O Hf Hf O O Hf Hf O O Hf Hf O O O Hf O O Hf Hf Hf O Hf O O O O O Hf O O Hf Hf O Hf O O O O Hf Hf O O Hf Hf Sn O O O O O O O O Sn Sn O O O O Sn O O Sc O Sn Sc Sn", "tags": "00010011011110000011101100110101000001010110010010111111110011111000000011221221212122212111122122222211211112222122112211212112221121111212111211111111111111111111111", "positions_angstrom": [[3.497, 2.172, 6.31], [4.709, 10.22, 8.637], [0.591, 2.062, 8.672], [7.509, 2.569, 9.533], [2.102, 1.363, 6.32], [1.678, 7.81, 5.212], [0.604, 2.203, 10.322], [3.538, 4.027, 12.18], [9.574, 1.588, 8.328], [8.724, 0.305, 10.414], [6.849, 4.027, 9.808], [9.294, 5.262, 11.342], [5.503, 3.803, 10.634], [1.025, 2.388, 5.655], [9.637, 4.157, 6.403], [4.038, 8.484, 5.864], [7.383, 0.137, 8.279], [5.687, 0.768, 6.47], [4.655, 6.835, 10.921], [3.883, 3.758, 10.637], [10.212, 5.918, 10.18], [10.448, 8.305, 8.945], [4.435, 1.117, 9.668], [7.838, 4.912, 10.735], [1.365, 6.654, 7.593], [8.922, 6.267, 8.024], [8.316, 7.726, 10.277], [2.321, 7.56, 9.831], [2.509, 8.99, 5.97], [0.541, 9.831, 11.739], [2.26, 10.498, 5.445], [3.037, 0.486, 13.009], [4.19, 7.248, 8.241], [8.236, 1.189, 9.147], [9.948, 6.637, 5.677], [6.011, 10.142, 7.611], [7.526, 5.428, 5.983], [3.653, 6.625, 9.658], [5.747, 3.474, 6.385], [4.518, 9.011, 12.3], [4.978, 2.168, 6.924], [9.183, 6.524, 12.444], [9.918, 3.954, 11.971], [4.911, 2.234, 8.568], [9.001, 5.64, 6.532], [6.736, 7.479, 12.399], [5.216, 6.1, 6.345], [1.629, 1.094, 7.869], [0.221, 2.554, 11.887], [0.963, 3.523, 8.032], [5.118, 7.549, 12.283], [9.458, 7.072, 9.305], [4.577, 0.105, 12.615], [2.435, 3.982, 13.361], [8.23, 7.795, 11.906], [3.313, 2.247, 10.243], [3.381, 5.008, 9.671], [1.439, 2.741, 12.934], [6.573, 4.87, 8.438], [2.074, 9.091, 7.523], [8.649, 9.25, 12.482], [5.043, 0.675, 11.11], [9.752, 1.385, 12.496], [5.644, 0.483, 13.753], [9.536, 10.439, 11.752], [6.244, 4.941, 6.831], [4.938, 7.596, 6.873], [1.471, 7.997, 8.518], [6.199, 8.6, 7.145], [1.042, 6.544, 5.994], [1.518, 5.007, 5.71], [0.704, 3.779, 6.43], [9.651, 9.3, 19.566], [1.133, 2.664, 20.02], [6.292, 6.524, 21.973], [9.792, 4.001, 21.783], [4.662, 6.152, 18.285], [8.041, 5.409, 22.265], [8.037, 9.288, 23.718], [7.971, 10.481, 20.057], [6.292, 4.0, 21.781], [7.961, 5.13, 20.025], [2.791, 6.524, 21.974], [7.716, 0.367, 16.25], [4.541, 5.41, 22.265], [1.04, 0.161, 22.25], [8.044, 6.849, 23.785], [7.224, 6.135, 16.97], [9.79, 1.281, 21.965], [0.749, 7.988, 19.283], [2.811, 2.417, 17.973], [9.231, 7.222, 15.236], [4.54, 5.114, 20.106], [4.539, 9.289, 23.722], [4.541, 6.848, 23.788], [1.182, 5.226, 19.997], [6.288, 9.252, 21.769], [4.539, 4.035, 23.734], [9.791, 6.527, 21.963], [4.539, 1.593, 23.779], [9.791, 9.255, 21.767], [6.292, 7.999, 23.355], [8.581, 4.856, 15.972], [4.568, 10.13, 20.124], [2.791, 9.25, 21.768], [8.108, 6.694, 18.678], [9.885, 3.923, 19.552], [4.734, 1.533, 16.437], [7.279, 5.162, 14.49], [1.04, 5.409, 22.264], [9.791, 7.997, 23.35], [1.042, 4.035, 23.736], [1.04, 1.593, 23.781], [7.903, 3.243, 16.708], [2.791, 7.998, 23.356], [2.79, 1.276, 21.963], [4.444, 2.469, 19.963], [4.438, 0.926, 18.453], [9.791, 2.743, 23.363], [6.29, 2.742, 23.361], [4.644, 6.543, 16.244], [1.055, 1.286, 18.549], [8.04, 4.035, 23.737], [6.07, 7.33, 19.009], [2.789, 4.0, 21.78], [9.824, 0.277, 18.071], [8.265, 2.718, 19.605], [4.539, 0.16, 22.249], [1.036, 6.848, 23.785], [6.29, 1.276, 21.967], [6.273, 3.438, 19.653], [2.85, 3.765, 19.694], [8.04, 1.593, 23.783], [1.317, 6.398, 18.216], [8.158, 7.998, 20.178], [9.822, 5.55, 18.102], [3.143, 7.385, 18.696], [1.039, 9.288, 23.721], [0.422, 6.469, 14.517], [8.04, 0.163, 22.25], [10.251, 2.758, 17.927], [0.113, 9.945, 14.944], [6.416, 9.235, 19.651], [2.791, 2.742, 23.359], [1.447, 9.954, 13.522], [1.646, 6.884, 16.182], [1.7, 5.398, 13.367], [10.389, 4.752, 15.243], [3.171, 3.731, 14.807], [4.723, 6.884, 13.746], [5.651, 9.855, 17.816], [2.827, 4.929, 17.898], [2.617, 10.423, 18.239], [3.313, 7.642, 15.18], [3.917, 3.375, 16.544], [3.956, 9.431, 15.486], [5.313, 4.176, 17.818], [6.896, 8.655, 15.262], [0.91, 10.449, 20.142], [6.399, 6.766, 15.121], [6.355, 1.714, 18.601], [1.903, 8.02, 13.804], [8.974, 9.162, 15.88], [8.937, 8.373, 17.809], [8.263, 1.633, 17.769], [2.53, 9.068, 19.683], [5.776, 10.35, 15.691]]}, "structure_after_r2SCAN": {"cell_angstrom": [10.5, 10.5, 29.0], "elements": "O O Si O Si O O O O O Si Si O O O O O O O Si O O Si O O O O O Si O O O O Si O Si O Si O O Si O O O Si O O O Si O Si Si Si Si Si O O O O O O O O O Si Si Si Si O Si O Si Hf O O O Hf Hf O O O O O O Hf Hf O O O O O O O O O O O O O O O Hf Hf O O Hf Hf O O Hf Hf O O O Hf O O Hf Hf Hf O Hf O O O O O Hf O O Hf Hf O Hf O O O O Hf Hf O O Hf Hf Sn O O O O O O O O Sn Sn O O O O Sn O O Sc O Sn Sc Sn", "tags": "00010011011110000011101100110101000001010110010010111111110011111000000011221221212122212111122122222211211112222122112211212112221121111212111211111111111111111111111", "positions_angstrom": [[3.497, 2.172, 6.31], [4.709, 10.22, 8.637], [0.591, 2.062, 8.672], [7.482, 2.555, 9.522], [2.102, 1.363, 6.32], [1.678, 7.81, 5.212], [0.568, 2.203, 10.319], [3.307, 4.168, 11.886], [9.574, 1.588, 8.328], [8.7, 0.306, 10.416], [6.783, 3.989, 9.788], [9.213, 5.237, 11.281], [5.406, 3.758, 10.566], [1.025, 2.388, 5.655], [9.637, 4.157, 6.403], [4.038, 8.484, 5.864], [7.383, 0.137, 8.279], [5.687, 0.768, 6.47], [4.663, 6.594, 10.744], [3.789, 3.721, 10.419], [10.16, 5.913, 10.167], [10.448, 8.305, 8.945], [4.382, 1.088, 9.618], [7.76, 4.859, 10.739], [1.365, 6.654, 7.593], [8.922, 6.267, 8.024], [8.282, 7.74, 10.23], [2.301, 7.484, 9.817], [2.509, 8.99, 5.97], [0.424, 9.832, 11.819], [2.26, 10.498, 5.445], [2.824, 0.271, 12.866], [4.19, 7.248, 8.241], [8.236, 1.189, 9.147], [9.948, 6.637, 5.677], [6.011, 10.142, 7.611], [7.526, 5.428, 5.983], [3.596, 6.522, 9.544], [5.747, 3.474, 6.385], [4.294, 8.822, 11.967], [4.978, 2.168, 6.924], [9.063, 6.502, 12.383], [9.941, 4.002, 11.936], [4.911, 2.234, 8.568], [9.001, 5.64, 6.532], [6.611, 7.457, 12.242], [5.216, 6.1, 6.345], [1.629, 1.094, 7.869], [0.158, 2.543, 11.873], [0.963, 3.523, 8.032], [5.011, 7.413, 12.071], [9.443, 7.089, 9.292], [4.343, -0.112, 12.441], [2.494, 3.859, 13.247], [8.116, 7.808, 11.849], [3.216, 2.195, 10.126], [3.316, 4.912, 9.379], [1.386, 2.724, 12.914], [6.573, 4.87, 8.438], [2.074, 9.091, 7.523], [8.509, 9.248, 12.47], [4.909, 0.634, 11.068], [9.632, 1.438, 12.477], [5.406, 0.1, 13.61], [9.454, 10.45, 11.797], [6.244, 4.941, 6.831], [4.938, 7.596, 6.873], [1.471, 7.997, 8.518], [6.199, 8.6, 7.145], [1.042, 6.544, 5.994], [1.518, 5.007, 5.71], [0.704, 3.779, 6.43], [9.073, 8.856, 19.214], [0.537, 2.188, 19.545], [5.708, 6.061, 21.577], [9.208, 3.538, 21.387], [4.084, 5.716, 17.916], [7.458, 4.945, 21.869], [7.454, 8.825, 23.323], [7.386, 10.037, 19.661], [5.708, 3.536, 21.385], [7.419, 4.674, 19.662], [2.208, 6.06, 21.578], [7.166, -0.081, 15.969], [3.957, 4.946, 21.869], [0.456, -0.302, 21.855], [7.461, 6.386, 23.389], [6.783, 5.562, 16.623], [9.207, 0.817, 21.569], [0.143, 7.542, 18.877], [2.255, 1.976, 17.563], [8.983, 7.183, 15.052], [3.964, 4.646, 19.724], [3.955, 8.826, 23.326], [3.958, 6.385, 23.392], [0.611, 4.755, 19.611], [5.705, 8.789, 21.373], [3.956, 3.572, 23.338], [9.208, 6.063, 21.567], [3.956, 1.13, 23.383], [9.208, 8.792, 21.371], [5.708, 7.535, 22.959], [8.173, 4.288, 15.669], [3.994, 9.639, 19.736], [2.208, 8.786, 21.372], [7.578, 6.236, 18.327], [9.335, 3.474, 19.165], [4.141, 0.998, 16.099], [7.078, 4.892, 14.141], [0.457, 4.946, 21.868], [9.208, 7.533, 22.954], [0.458, 3.572, 23.34], [0.457, 1.129, 23.386], [7.271, 2.702, 16.159], [2.208, 7.535, 22.96], [2.207, 0.812, 21.567], [3.838, 2.008, 19.584], [3.847, 0.438, 18.115], [9.208, 2.279, 22.967], [5.707, 2.278, 22.965], [4.178, 6.1, 15.887], [0.482, 0.817, 18.056], [7.456, 3.572, 23.341], [5.549, 6.843, 18.596], [2.206, 3.536, 21.384], [9.245, -0.186, 17.66], [7.684, 2.285, 19.194], [3.956, -0.304, 21.853], [0.453, 6.384, 23.389], [5.707, 0.813, 21.571], [5.679, 2.98, 19.313], [2.25, 3.316, 19.312], [7.457, 1.13, 23.387], [0.78, 5.982, 17.8], [7.593, 7.528, 19.851], [9.284, 5.076, 17.714], [2.578, 6.906, 18.412], [0.456, 8.824, 23.325], [-0.122, 6.279, 14.228], [7.457, -0.301, 21.854], [9.618, 2.334, 17.473], [0.018, 9.908, 15.022], [5.871, 8.739, 19.266], [2.207, 2.278, 22.963], [1.373, 9.655, 13.622], [1.16, 6.605, 15.922], [1.852, 5.264, 13.696], [9.97, 4.494, 14.886], [3.547, 3.411, 14.395], [4.516, 6.623, 13.404], [5.046, 9.36, 17.455], [2.301, 4.47, 17.496], [2.044, 9.96, 17.856], [2.827, 7.003, 14.665], [3.508, 2.876, 16.281], [3.33, 8.926, 14.977], [4.85, 3.755, 17.49], [6.421, 8.195, 15.072], [0.329, 10.021, 19.722], [5.995, 6.316, 14.864], [5.754, 1.273, 18.227], [1.357, 7.685, 13.473], [8.637, 9.017, 15.731], [8.254, 7.993, 17.505], [7.659, 1.23, 17.402], [1.933, 8.608, 19.304], [5.235, 9.803, 15.408]]}, "run_times": ["melt and quench of 2 cells with the learned potential PET-MAD, 64 runs (167 atoms): 2,119 to 5,516 s each on 4 vCPUs (AMD EPYC, Intel Xeon).", "r²SCAN relaxation, 127 runs (167 atoms): 116 to 1,240 s each on 16 vCPUs (AMD EPYC, Intel Xeon).", "HSE06 single point, 4 runs (167 atoms): 439 to 842 s each on 16 vCPUs (AMD EPYC, Intel Xeon)."]}